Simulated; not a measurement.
{"formula": "K2MgMnCl6", "space_group": "R-3m", "property": "electric field gradients and quadrupole couplings", "method": {"name": "r²SCAN+U+rVV10 (U = 1.7 eV on Mn)", "program": "dft", "known_error": "In our tests on 74 crystals, none a known magnet or with a U, 83 quadrupole couplings lay typically 10% from the measured ones, but small ones can be far off, and in four salts with nearly degenerate d orbitals Fe's Mössbauer splittings were mostly 1.6 to 3 times too large."}, "notes": ["The gradients are for atoms at rest. Vzz is the tensor's principal value of largest size. A coupling is the size of eQVzz/h, for the isotope's tabulated quadrupole moment Q (Stone, IAEA, INDC(NDS)-0833, 2021). A site's number counts its element's sites in the structure's order.", "The gradients are those of the magnetic state, whose order, uneven filling of the orbitals or slight distortion can give a site a gradient or an asymmetry that the structure's symmetry forbids. Where it makes a site's atoms differ, the largest is given. An NQR line leaves out the hyperfine field of that order, which would split it.", "The remaining notes are on the crystal's structure and ground state.", "In our tests on five chlorides and bromides, the gap in r²SCAN with a U was up to 1.5 eV too narrow.", "r²SCAN+U+rVV10 can choose the wrong magnetic order, or give one to a crystal that really has none."], "values": {"sites": {"K1": {"Vzz_1e21_V_per_m2": 0.5, "asymmetry": 0.0, "isotope": "39K", "quadrupole_coupling_size_MHz": 0.733, "highest_NQR_line_MHz": 0.366}, "K2": {"Vzz_1e21_V_per_m2": 0.177, "asymmetry": 0.0, "isotope": "39K", "quadrupole_coupling_size_MHz": 0.258, "highest_NQR_line_MHz": 0.129}, "Mg": {"Vzz_1e21_V_per_m2": -0.073, "asymmetry": 0.03, "isotope": "25Mg", "quadrupole_coupling_size_MHz": 0.35, "highest_NQR_line_MHz": 0.105}, "Mn1": {"Vzz_1e21_V_per_m2": -0.21, "asymmetry": 0.0, "isotope": "55Mn", "quadrupole_coupling_size_MHz": 1.65, "highest_NQR_line_MHz": 0.494}, "Mn2": {"Vzz_1e21_V_per_m2": -0.73, "asymmetry": 0.0, "isotope": "55Mn", "quadrupole_coupling_size_MHz": 5.85, "highest_NQR_line_MHz": 1.76}, "Cl1": {"Vzz_1e21_V_per_m2": -4.5, "asymmetry": 0.43, "Vzz_axis": "at right angles to c", "isotope": "35Cl", "quadrupole_coupling_size_MHz": 8.89, "highest_NQR_line_MHz": 4.58}, "Cl2": {"Vzz_1e21_V_per_m2": 8.1, "asymmetry": 0.05, "Vzz_axis": "along its bonds to Mg and Mn", "isotope": "35Cl", "quadrupole_coupling_size_MHz": 16.0, "highest_NQR_line_MHz": 8.01}}}, "structure": {"cell": {"a": 6.981, "c": 35.516}, "sites": [["K", "6c", 0, 0, 0.1239], ["K", "6c", 0, 0, 0.2908], ["Mg", "6c", 0, 0, 0.4136], ["Mn", "3a", 0, 0, 0], ["Mn", "3b", 0, 0, 0.5], ["Cl", "18h", 0.1642, 0.8358, 0.4565], ["Cl", "18h", 0.1672, 0.8328, 0.041]], "relaxed_in": "r²SCAN+U+rVV10 (U = 1.7 eV on Mn)", "starting_structure": "a calculated one from the Alexandria database"}, "ground_state": {"method": "r²SCAN+U+rVV10", "program": "dft", "energy_above_hull_meV_per_atom": 34, "magnetic_order": "antiferromagnetic"}, "notes_on_the_results": {"notes": ["By Löwdin's projections, Cl1's p orbital along the axis of Vzz holds 1.95 electrons, and the two across it 1.88 each on average; Cl2's p orbital along the axis of Vzz holds 1.85 electrons, and the two across it 1.95 each on average. These counts move charge from anions to cations, so they compare only between sites with like neighbours, and to about 0.03 electron. In our tests an imbalance of under 0.2 electron followed the gradient poorly."]}, "run_times": {"this_property": ["r²SCAN+U+rVV10 single point with electric field gradients (40 atoms, 54 k-points, spin-polarised): 61 s on 16 vCPUs (Intel Xeon).", "r²SCAN+U+rVV10 single point (40 atoms, 54 k-points, spin-polarised): 68 s on 16 vCPUs (AMD EPYC).", "Together these used 34 vCPU-minutes."]}}